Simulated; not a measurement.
{"formula": "C20H24F6N6O2Si", "space_group": "P-1", "property": "relaxed structure and formation energy", "method": {"name": "r²SCAN+rVV10", "program": "dft", "known_error": "On molecular and organic crystals with hydrogen in our tests, none with a Hubbard U, it put 14 formation energies 0.1 eV per atom below their measured enthalpies, and made volumes 5% too small, on average. Its competing phases and elements may have used any of our builds. Put on one zero, their energies agreed within 0.13 meV per atom in nine of ten, but about one magnetic run in fifty ended in another state."}, "notes": ["The hull is built from a list of measured and predicted phases of these elements, in the same method. Most of those were relaxed by a learned potential and then loosely by DFT, which in a few left the potential's cell as it was.", "The formation energy leaves out zero-point energy, which matters with so much hydrogen, and in our tests those of compounds rich in N–H bonds lay 0.06 to 0.19 eV per atom below their measured enthalpies.", "The cohesive energy is relative to free atoms, and not to free molecules.", "An organic compound can lie far above the hull and still keep, since its bonds change only over high barriers.", "The groups are judged by their atoms' distances, and leave out bonds to metals.", "A label such as N1 counts that element's sites, in the structure's order.", "Our list of phases has no other structure of this formula, so none was compared.", "In a crystal of molecules, the gap in r²SCAN+rVV10 was typically 35 to 45% narrower than by G₀W₀ in our tests."], "values": {"formation_energy_eV_per_atom": -0.561, "energy_above_hull_meV_per_atom": 182, "cohesive_energy_eV_per_atom": 4.88, "band_gap_eV": 2.93, "gap_is_direct": false, "least_direct_gap_eV": 3.0, "density_g_per_cm3": 1.69, "volume_Å3_per_atom": 8.68, "magnetic_order": "none", "covalent_groups_of_non_metals_per_formula_unit": {"C10H10N3": 2, "H2O": 2, "SiF6": 1}, "dimensions_of_bonding": 0, "is_polar": false, "nearest_neighbours_Å": {"H–O": 0.97, "N–H": 1.03, "H–C": 1.08, "N–C": 1.33, "Si–F": 1.68, "H–F": 1.69}, "neighbours": {"N1 and N2": "1 H at 1.03 to 1.04 Å and 2 C at 1.35 to 1.39 Å (C–N–C 122 to 129°)", "N3": "2 C at 1.33 and 1.34 Å (118° apart)", "H1, H2, H4, H5, H6, H9, H10 and H12": "1 C at 1.08 to 1.09 Å", "H3": "1 N at 1.03 Å, facing 1 F at 1.69 Å (N–H···F 166°)", "H7": "1 N at 1.04 Å, facing 1 N at 1.84 Å (N–H···N 130°)", "H8": "1 O at 0.97 Å, facing 1 F at 2.12 Å (O–H···F 158°)", "H11": "1 O at 0.97 Å, facing 1 F at 1.87 Å (O–H···F 170°)", "Si": "6 F (2 at 1.68 and 4 at 1.71 Å) [SiF₆ octahedron]", "C1, C2, C3, C7, C8 and C9": "1 H at 1.08 to 1.09 Å and 2 C at 1.37 to 1.41 Å (C–C–C 118 to 121°)", "C4 and C6": "2 N at 1.33 to 1.39 Å and 1 C at 1.40 to 1.41 Å", "C5 and C10": "1 H at 1.08 to 1.09 Å, 1 N at 1.34 to 1.35 Å and 1 C at 1.37 to 1.38 Å (N–C–C 121 to 123°)", "O": "2 H at 0.97 Å (106° apart)", "F1": "1 H at 1.69 Å (bonded to another atom) and 1 Si at 1.71 Å", "F2 and F3": "1 Si at 1.68 to 1.71 Å"}, "lowest_mixture_of_other_formulas": [{"formula": "NH4F", "space_group": "P-43m", "share_of_atoms": 0.61, "formation_energy_eV_per_atom": -0.962, "structure_is_from": "our own calculations"}, {"formula": "C", "share_of_atoms": 0.339}, {"formula": "SiO2", "space_group": "P3_221", "share_of_atoms": 0.051, "formation_energy_eV_per_atom": -3.055, "structure_is_from": "the Materials Project"}], "energy_above_that_mixture_meV_per_atom": 182}, "structure": {"cell": {"a": 6.96, "b": 9.031, "c": 9.649, "alpha": 117.75, "beta": 97.51, "gamma": 100.19}, "sites": [["N", "2i", 0.1749, 0.9953, 0.3929], ["N", "2i", 0.1919, 0.7855, 0.4698], ["N", "2i", 0.3745, 0.1204, 0.6541], ["H", "2i", -0.0087, 0.3551, 0.2705], ["H", "2i", 0.0612, 0.2668, 0.8766], ["H", "2i", 0.1107, 0.0176, 0.3049], ["H", "2i", 0.1502, 0.5743, 0.9344], ["H", "2i", 0.2152, 0.6051, 0.5377], ["H", "2i", 0.2745, 0.3076, 0.4315], ["H", "2i", 0.2845, 0.8856, 0.5798], ["H", "2i", 0.333, 0.8901, 0.8503], ["H", "2i", 0.3672, 0.4631, 0.0833], ["H", "2i", 0.4526, 0.7625, 0.1146], ["H", "2i", 0.4441, 0.0802, 0.1568], ["H", "2i", 0.4909, 0.573, 0.6896], ["Si", "1a", 0, 0, 0], ["C", "2i", 0.0052, 0.3026, 0.7894], ["C", "2i", 0.0237, 0.488, 0.2958], ["C", "2i", 0.0534, 0.4709, 0.8196], ["C", "2i", 0.1227, 0.8288, 0.36], ["C", "2i", 0.1462, 0.6201, 0.4397], ["C", "2i", 0.2997, 0.1405, 0.5314], ["C", "2i", 0.3386, 0.3007, 0.5363], ["C", "2i", 0.4589, 0.4446, 0.6769], ["C", "2i", 0.4628, 0.5747, 0.1936], ["C", "2i", 0.4912, 0.2611, 0.789], ["O", "2i", 0.4204, 0.8514, 0.7782], ["F", "2i", 0.0164, 0.9116, 0.8034], ["F", "2i", 0.1927, 0.9211, 0.041], ["F", "2i", 0.1676, 0.1841, 0.0462]], "relaxed_in": "r²SCAN+rVV10", "before_relaxation": {"source": "a measured one from the Crystallography Open Database", "space_group": "P-1", "cell": {"a": 7.116, "b": 9.076, "c": 9.812, "alpha": 117.12, "beta": 99.87, "gamma": 98.21}, "sites": [["N", "2i", 0.1719, 0.9917, 0.3931], ["N", "2i", 0.1906, 0.7903, 0.4713], ["N", "2i", 0.37, 0.1134, 0.6473], ["H", "2i", 0.0032, 0.3827, 0.2842], ["H", "2i", 0.061, 0.2771, 0.8705], ["H", "2i", 0.1184, 0.0109, 0.3169], ["H", "2i", 0.1336, 0.5561, 0.9145], ["H", "2i", 0.2005, 0.6031, 0.5263], ["H", "2i", 0.2844, 0.3094, 0.4466], ["H", "2i", 0.3003, 0.9438, 0.5952], ["H", "2i", 0.3439, 0.879, 0.8566], ["H", "2i", 0.3804, 0.4961, 0.1028], ["H", "2i", 0.455, 0.7668, 0.1304], ["H", "2i", 0.47, 0.1013, 0.1522], ["H", "2i", 0.4885, 0.5449, 0.6835], ["Si", "1a", 0, 0, 0], ["C", "2i", 0.0071, 0.3019, 0.7902], ["C", "2i", 0.0306, 0.4969, 0.3029], ["C", "2i", 0.0495, 0.4665, 0.8158], ["C", "2i", 0.1168, 0.8287, 0.3563], ["C", "2i", 0.1478, 0.6267, 0.4448], ["C", "2i", 0.2957, 0.1384, 0.526], ["C", "2i", 0.3377, 0.2961, 0.5348], ["C", "2i", 0.4587, 0.4347, 0.6741], ["C", "2i", 0.4638, 0.5896, 0.1996], ["C", "2i", 0.4907, 0.2497, 0.7837], ["O", "2i", 0.4164, 0.8436, 0.7927], ["F", "2i", 0.0108, 0.9209, 0.8095], ["F", "2i", 0.1732, 0.901, 0.0306], ["F", "2i", 0.1777, 0.1734, 0.0541]]}}, "measured": ["The calculation began from the structure of COD 7233871 (Journal of Materials Chemistry C, 2014, doi:10.1039/C4TC01165A)."], "notes_on_the_results": {"notes": ["DFT reaches this structure both by itself and after a learned potential has taken the relaxation's first steps. No distortion of lower symmetry was looked for, except any that an order of spins or orbitals brings, so the crystal may be unstable against one.", "The strongest bonds, judged by their lengths, form separate C₁₀H₁₀N₃, SiF₆ and H₂O groups, and the shortest contact between those is H–F at 1.69 Å. Between atoms other than H it is N–F at 2.70 Å.", "The formation energy is relative to N₂ molecules, H₂ molecules, diamond Si, graphite, O₂ molecules and F₂ molecules.", "The NH₄F in the mixture lies 11 meV per atom below a measured form, which is in space group P6_3mc (COD 2107259).", "No moments survive from a start with parallel spins.", "The band gap is indirect, from a point near k = (0.24, 0.47, −0.22) to the zone-boundary point k = (0, 0, 0.5). The least direct gap lies at a point near k = (0.1, −0.19, 0.51). Here k is in the reciprocal axes of the conventional cell."]}, "run_times": {"relaxation_and_ground_state": ["The learned potential PET-MAD, first guess at the structure, which DFT may not use (59 atoms): 31 s on 4 vCPUs (AMD EPYC).", "r²SCAN+rVV10 single point, 2 runs (59 atoms, 24 k-points, spin-polarised): 14 to 15 s each on 16 vCPUs (AMD EPYC).", "r²SCAN+rVV10 relaxation, 4 runs (59 atoms): from 12 s (24 k-points, 2 steps) to 52 s (24 k-points, 17 steps) on 16 vCPUs, summing to 2.2 min.", "r²SCAN+rVV10 single point with band energies, 3 runs (59 atoms, 24 k-points): from 14 s (bands at 38 k-points) to 24 s (bands at 107 k-points) on 16 vCPUs (AMD EPYC), summing to 52 s.", "Together these used 58 vCPU-minutes."]}}